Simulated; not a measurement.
{"formula": "CoPdO4", "space_group": "Imm2", "property": "band gap", "method": {"name": "HSE06, without phonons or spin–orbit coupling", "program": "dft", "known_error": "In our tests HSE06 and r²SCAN disagreed on which magnets are half-metals, as on Co₂MnSi and Co₂FeSi, and we have no test of one spin's gap against measurement."}, "notes": ["HSE06 exaggerates a metal's splitting of the spins, and can make a half-metal of one that really has no such gap, or no moments.", "The calculation keeps the crystal's symmetry, so it could miss a gap that needs orbitals or charges to order, or atoms to pair.", "Spin–orbit coupling, which is left out, can open a gap in a partly filled 4d or 5d shell.", "The remaining notes are on the crystal's structure and ground state.", "r²SCAN+U can choose the wrong magnetic order, or give one to a crystal that really has none.", "With a U, an order of the d orbitals can distort a crystal far more than it really does."], "caution": "The crystal's structure or ground state is in some doubt; see the notes after the results.", "values": {"band_gap_eV": 0.0, "gap_of_one_spin_eV": 1.27, "sizes_of_the_largest_moments_within_atomic_spheres_μB": {"Co": 2.98, "O": 0.26, "Pd": 0.2}}, "structure": {"cell": {"a": 6.264, "b": 6.284, "c": 6.066}, "sites": [["Co", "2a", 0, 0, 0], ["Co", "2b", 0, 0.5, 0.2466], ["Pd", "2a", 0, 0, 0.4896], ["Pd", "2b", 0, 0.5, 0.7437], ["O", "4c", 0.2974, 0, 0.992], ["O", "4c", 0.3078, 0, 0.4979], ["O", "4d", 0, 0.1893, 0.7528], ["O", "4d", 0, 0.1919, 0.2338]], "relaxed_in": "r²SCAN+U (U = 2.3 eV on Co)", "starting_structure": "a calculated one from the Alexandria database"}, "ground_state": {"method": "r²SCAN+U", "program": "dft", "energy_above_hull_meV_per_atom": 109, "band_gap_eV": 0.0, "magnetic_order": "ferromagnetic", "kind_of_order_is_decided_in_this_method": false}, "notes_on_the_results": {"notes": ["The valence and conduction bands overlap, by at least 0.20 eV.", "It is a half-metal in HSE06: the majority spin has a gap of 1.27 eV, with the Fermi level about 0.4 eV above the gap's lower edge.", "In r²SCAN+U it is a half-metal too.", "The remaining notes are on the crystal's structure and ground state.", "The crystal's structure is within 0.1 Å of space group I4_1md.", "The crystal's relaxation began in space group I4_1md with 12 atoms in the primitive cell, and didn't keep that symmetry.", "The crystal comes out as a metal with its U, which suits insulators: a U favours moments, and an order of charges or orbitals that would open a gap can be missed."]}, "run_times": {"this_property": ["HSE06 single point with band energies, 2 runs (12 atoms, 108 k-points, bands at 12 k-points, spin-polarised): 75 s to 1.9 min each on 16 vCPUs (Intel Xeon).", "PBEsol+U single point, 4 runs (12 atoms, 3×3×3 k-mesh, spin-polarised): 5 to 10 s each on 4 vCPUs (Intel Xeon), summing to 28 s.", "PBEsol+U search for the lowest filling of the orbitals (12 atoms, 3×3×3 k-mesh, spin-polarised, light settings): 64 s on 4 vCPUs (Intel Xeon).", "Together these used 57 vCPU-minutes."]}}